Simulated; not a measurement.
{"formula": "SrAsO3", "space_group": "P1", "property": "effective masses", "method": {"name": "r²SCAN without spin–orbit coupling or phonons, as the bare bands' conductivity masses, averaged over each edge's carriers at 300 K", "program": "The DFT code and BoltzTraP2 26.3.1", "known_error": "We have no test on bands as narrow as its holes', whose masses depend strongly on the functional, and whose real carriers often hop as small polarons, while in our tests the electrons' masses of 12 semiconductors were 8% off HSE06's."}, "notes": ["A carrier's mass is the harmonic mean over directions.", "The distance to the next band is the least at one k-point, among the states within 0.1 eV of the edge.", "Values are capped at 50 mₑ. A heavier mass is only rough, and the interpolation's noise can make it far too light.", "Coordinates of k are in the reciprocal axes of the conventional cell.", "The remaining notes are on the crystal's structure and ground state.", "The gap in r²SCAN is typically 20 to 30% too narrow, by our tests."], "caution": "Some of these results are doubtful; see the notes after them.", "values": {"electron_mass_mₑ": 1.1, "electron_masses_by_direction_mₑ": {"at 9° from [10−1]": 0.7, "at 18° from [101]": 1.3, "at 14° from the normal to the ac plane": 1.7}, "electron_density_of_states_mass_mₑ": 1.1, "effective_density_of_conduction_states_at_300_K_per_cm3": 3e+19, "conduction_bottom_at": "zone-boundary point k = (0, 0, 0.5)", "distance_to_the_next_conduction_band_eV": 1.53, "hole_mass_mₑ": 5.8, "hole_masses_by_direction_mₑ": {"at 5° from b": 2.4, "at 7° from a": 11, "at 4° from the normal to the ab plane": "over 50"}, "hole_density_of_states_mass_mₑ": 12, "effective_density_of_valence_states_at_300_K_per_cm3": 1.1e+21, "valence_top_at": "near k = (0.3, 0.41, −0.33)", "distance_to_the_next_valence_band_eV": 0.74}, "structure": {"cell": {"a": 4.743, "b": 5.634, "c": 6.887, "alpha": 106.59, "beta": 106.83, "gamma": 90.72}, "sites": [["Sr", "1a", 0, 0, 0], ["Sr", "1a", -0.1664, 0.3217, 0.5429], ["As", "1a", 0.3063, 0.8351, 0.5281], ["As", "1a", 0.469, 0.4865, 0.0975], ["O", "1a", 0.0909, 0.9819, 0.369], ["O", "1a", 0.142, 0.7362, 0.6798], ["O", "1a", 0.107, 0.4039, 0.9397], ["O", "1a", 0.3961, 0.5596, 0.3771], ["O", "1a", 0.6155, 0.0241, 0.6734], ["O", "1a", 0.5835, 0.2078, 0.1355]], "relaxed_in": "r²SCAN", "starting_structure": "a calculated one from the Open Quantum Materials Database"}, "ground_state": {"method": "r²SCAN", "program": "dft", "energy_above_hull_meV_per_atom": 68, "magnetic_order": "none"}, "notes_on_the_results": {"notes": ["Holes, whose edge lies at a point near k = (0.3, 0.41, −0.33): 2.38 mₑ at 5° from b, 11.1 at 7° from a and 110 at 4° from the normal to the ab plane, with a harmonic mean of 5.78. Their density-of-states mass, with all bands and valleys, is 12.1 mₑ. At the edge's own wavevector, the next band lies 0.93 eV lower. Among the states within 0.1 eV of the edge, that vertical distance falls to about 0.74 eV.", "HSE06 puts the valence top at zone-boundary point k = (0.5, −0.5, 0), so the holes' masses may differ from these.", "The remaining notes are on the crystal's structure and ground state.", "The crystal's relaxation moved far from the starting structure."]}, "run_times": {"this_property": ["r²SCAN single point with band energies, 5 runs (10 atoms, 60 k-points): from 8 s (bands at 166 k-points) to 16 s (bands at 299 k-points) on 16 vCPUs (AMD EPYC), summing to 61 s.", "r²SCAN single point with band energies (10 atoms, 60 k-points, bands at 1 k-point): 15 s on 4 vCPUs (AMD EPYC).", "BoltzTraP2, band interpolation and Boltzmann transport (10 atoms, 2 bands, 690 irreducible k-points): 13 s on 4 vCPUs (AMD EPYC).", "Together these used 18 vCPU-minutes."]}}